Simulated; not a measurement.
{"formula": "FeP2O7", "space_group": "P2_1", "property": "band gap and magnetic moments under pressure", "method": {"name": "r²SCAN+U (U = 2.5 eV on Fe), from cells of slightly less and more volume with the shape and atoms relaxed, at 0 K", "program": "dft", "known_error": "In our tests of r²SCAN on nine mostly stiff crystals without moments, the gap's dE/d ln V was on average 1.0 eV from the measured one and its dE/dP 7 meV per GPa, though a soft crystal's error per GPa can be many times that, and those tests say nothing of a magnet's slopes."}, "notes": ["The remaining notes are on the crystal's structure and ground state.", "In our tests on oxides, the gap in r²SCAN with a U missed measured ones by 0.5 eV on average, and was about as often too wide as too narrow.", "r²SCAN+U can choose the wrong magnetic order, or give one to a crystal that really has none."], "caution": "Some of these results are doubtful; see the notes after them.", "values": {"gap_slope_with_pressure_meV_per_GPa": -8.9, "gap_slope_with_log_volume_eV": 0.5, "least_direct_gap_slope_with_log_volume_eV": 2.28, "log_moment_slope_with_log_volume": 0.21, "hydrostatic_bulk_modulus_GPa": 56.0}, "structure": {"cell": {"a": 4.979, "b": 8.231, "c": 6.852, "beta": 104.73}, "sites": [["Fe", "2a", 0.2161, 0, 0.2325], ["P", "2a", 0.2598, 0.7398, 0.6143], ["P", "2a", 0.3719, 0.3139, -0.0002], ["O", "2a", 0.0234, 0.6719, 0.6931], ["O", "2a", 0.1321, 0.4335, 0.966], ["O", "2a", 0.1464, 0.8441, 0.4321], ["O", "2a", 0.2809, 0.14, 0.0094], ["O", "2a", 0.4346, 0.8601, 0.7828], ["O", "2a", 0.4506, 0.6033, 0.583], ["O", "2a", 0.464, 0.8362, 0.1566]], "relaxed_in": "r²SCAN+U (U = 2.5 eV on Fe)", "starting_structure": "a calculated one from the Alexandria database"}, "ground_state": {"method": "r²SCAN+U", "program": "dft", "energy_above_hull_meV_per_atom": 96, "band_gap_eV": 0.23, "magnetic_order": "antiferromagnetic"}, "notes_on_the_results": {"notes": ["With 1% less and more volume (steps of 0.01 in ln V), and the shape and atoms relaxed, in the same magnetic order, the pressure changes by +0.55 and −0.57 GPa, which is a bulk modulus of 56.0 GPa. Each 1% of volume changes a by 0.22%, b by 0.21% and c by 0.47%, and the angles too.", "The r²SCAN+U gap changes by −7 meV when squeezed and by +3 meV when stretched, so dE/d ln V is 0.50 eV and dE/dP is −8.9 meV per GPa. The two sides differ, so that slope is rough.", "The least direct gap changes by −24 meV when squeezed and by +22 meV when stretched, so its dE/d ln V is 2.28 eV and its dE/dP is −40.7 meV per GPa.", "The integral of the spin density's size, which is 0.58 μB per atom, changes by −0.22% when squeezed and by +0.19% when stretched, so d ln m/d ln V is 0.21.", "A slope of under 1 eV in the volume is within the method's error, so even its sign is unsure."]}, "run_times": {"this_property": ["r²SCAN+U relaxation in a fixed cell, 9 runs (20 atoms, 144 k-points, spin-polarised): from 36 s (2 steps) to 4.4 min (6 steps) on 16 vCPUs, summing to 21 min.", "r²SCAN+U single point with band energies, 3 runs (20 atoms, 144 k-points, bands at 270 k-points, spin-polarised): 77 s to 2.3 min each on 16 vCPUs (Intel Xeon), summing to 5.2 min.", "Together these used 7.0 vCPU-hours."]}}